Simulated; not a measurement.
{"formula": "Ca3PaN4", "space_group": "P2/c", "property": "relaxed structure and formation energy", "method": {"name": "r²SCAN", "program": "dft", "known_error": "On compounds of Pa to Cm in our tests, with or without rVV10, it missed over 50 measured formation enthalpies by 0.07 to 0.08 eV per atom and 147 volumes by 2.2% on average. Its competing phases and elements may have used any of our builds. Put on one zero, their energies agreed within 0.13 meV per atom in nine of ten, but about one magnetic run in fifty ended in another state."}, "notes": ["A learned potential took the relaxation's first steps, and DFT finished it. No distortion of lower symmetry was looked for, except any that an order of spins or orbitals brings, so the crystal may be unstable against one.", "The values with spin–orbit coupling rest on a further run, with no atom moved and the spins started along c. All the others leave it out. With Pa to Cm we haven't tested the coupling's effect on the formation energy against measurement, and it can differ much between functionals and between programs.", "The hull is built from a list of measured and predicted phases of these elements, in the same method. Most of those were relaxed by a learned potential and then loosely by DFT, which in a few left the potential's cell as it was.", "In our tests the cohesive energies of Th to Cm missed by up to 1 eV per atom.", "The states at the Fermi level are averaged over about 0.1 eV.", "A label such as Ca1 counts that element's sites, in the structure's order.", "The formation energy is relative to fcc Ca, tetragonal Pa and N₂ molecules.", "Few compounds of Pa have been made, so a missing competing phase is likelier than usual.", "Protactinium has no stable isotope, so this crystal is radioactive.", "DFT can miss strong correlation in the 5f bands of protactinium, so the real states at the Fermi level may be quite different."], "caution": "Some of these results are doubtful; see the notes after them.", "structure": {"cell": {"a": 6.119, "b": 6.944, "c": 6.129, "beta": 111.01}, "sites": [["Ca", "2e", 0, 0.121, 0.25], ["Ca", "2e", 0, 0.6263, 0.25], ["Ca", "2f", 0.5, 0.8752, 0.25], ["Pa", "2f", 0.5, 0.3688, 0.25], ["N", "4g", 0.2614, 0.1465, 0.0284], ["N", "4g", 0.2849, 0.3961, 0.5029]], "relaxed_in": "r²SCAN", "before_relaxation": {"source": "a calculated one from the Alexandria database", "space_group": "P2/c", "cell": {"a": 6.159, "b": 6.981, "c": 6.167, "beta": 111.13}, "sites": [["Ca", "2e", 0, 0.1207, 0.25], ["Ca", "2e", 0, 0.626, 0.25], ["Ca", "2f", 0.5, 0.8753, 0.25], ["Pa", "2f", 0.5, 0.3696, 0.25], ["N", "4g", 0.2607, 0.1469, 0.0294], ["N", "4g", 0.2867, 0.3966, 0.5026]]}}, "values": {"formation_energy_eV_per_atom": -1.398, "energy_above_hull_meV_per_atom": 74, "cohesive_energy_eV_per_atom": 5.37, "band_gap_eV": 0.0, "states_at_fermi_level_per_eV_per_atom": 0.48, "unenhanced_sommerfeld_coefficient_mJ_per_K2_per_mol_of_atoms": 1.14, "density_g_per_cm3": 5.56, "volume_Å3_per_atom": 15.2, "magnetic_order": "ferromagnetic", "kind_of_order_is_decided_in_this_method": true, "net_moment_μB_per_formula_unit": 1.0, "formation_energy_with_spin_orbit_eV_per_atom": -1.43, "band_gap_with_spin_orbit_eV": 0.0, "states_at_fermi_level_with_spin_orbit_per_eV_per_atom": 0.38, "dimensions_of_bonding": 3, "is_polar": false, "nearest_neighbours_Å": {"Pa–N": 2.22, "Ca–N": 2.45}, "neighbours": {"Ca1": "6 N (2 at 2.45, 2 at 2.64 and 2 at 2.67 Å) [CaN₆ octahedron, angles 81 to 93°]", "Ca2": "6 N (2 at 2.45, 2 at 2.46 and 2 at 2.69 Å) [CaN₆ octahedron, angles 81 to 100°]", "Ca3": "6 N (2 at 2.47, 2 at 2.48 and 2 at 2.62 Å) [CaN₆ octahedron, angles 81 to 99°]", "Pa": "6 N (2 at 2.22, 2 at 2.29 and 2 at 2.37 Å) [PaN₆ octahedron, angles 80 to 93°]", "N1": "1 Pa at 2.22 Å and 5 Ca at 2.45 to 2.64 Å", "N2": "2 Pa at 2.29 and 2.37 Å and 4 Ca at 2.46 to 2.69 Å"}, "shortest_distances_of_other_pairs_Å": {"Ca–Pa": 3.43, "Ca–Ca": 3.44, "Pa–Pa": 3.57}, "lowest_mixture_of_other_formulas": [{"formula": "Ca2PaN3", "space_group": "Fddd", "share_of_atoms": 0.75, "formation_energy_eV_per_atom": -1.677, "structure_is_by_analogy": true}, {"formula": "CaN", "space_group": "C2/m", "share_of_atoms": 0.25, "formation_energy_eV_per_atom": -0.856, "structure_is_by_analogy": true}], "energy_above_that_mixture_meV_per_atom": 74}, "notes_on_the_results": {"notes": ["Through its 6 N, Ca1 shares edges with 10 Ca and 2 Pa, and corners with 2 Ca (Ca–N–Ca 170°) and 4 Pa. Through its 6 N, Ca2 shares edges with 8 Ca and 4 Pa, and corners with 4 Ca (Ca–N–Ca 168 to 170°) and 2 Pa. Through its 6 N, Ca3 shares edges with 8 Ca and 4 Pa, and corners with 6 Ca (Ca–N–Ca 168 to 170°). Through its 6 N, Pa shares edges with 10 Ca and 2 Pa, and corners with 6 Ca.", "Another structure of this formula, one built by analogy with a form of Ca₃UN₄, in space group I4/mmm, lies 1 meV per atom below the crystal, which counts as a tie, and has nearly the same volume.", "DFT often gives a metal weak moments that the real one lacks, so this one's may not be real."]}, "run_times": {"relaxation_and_ground_state": ["The learned potential PET-MAD, first guess at the structure, which DFT may not use (16 atoms): 13 s on 4 vCPUs (Intel Xeon).", "r²SCAN single point (16 atoms, 40 k-points, spin-polarised): 32 s on 4 vCPUs (Intel Xeon).", "r²SCAN single point, 41 runs: from 20 s (16 atoms, 192 k-points, light settings) to 2.6 min (32 atoms, 112 k-points, spin-polarised, light settings) on 16 vCPUs, summing to 37 min.", "r²SCAN relaxation, 2 runs (spin-polarised): 42 s (16 atoms, 160 k-points, 7 steps) and 3.2 min (32 atoms, 192 k-points, 5 steps) on 16 vCPUs (Intel Xeon).", "r²SCAN single point with band energies, 3 runs (16 atoms, 384 k-points, spin-polarised): from 40 s (bands at 11 k-points) to 68 s (bands at 303 k-points) on 16 vCPUs (Intel Xeon), summing to 2.6 min.", "r²SCAN single point with density of states (16 atoms, 90 k-points, 720-point k-mesh for the density of states, spin-polarised): 16 s on 16 vCPUs (Intel Xeon).", "r²SCAN+SOC single point with density of states (16 atoms, 90 k-points, 720-point k-mesh for the density of states): 97 s on 16 vCPUs (Intel Xeon).", "Together these used 12 vCPU-hours."]}}